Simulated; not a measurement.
{"formula": "Y2Co5Ni12", "space_group": "R-3m", "property": "relaxed structure and formation energy", "method": {"name": "r²SCAN", "program": "dft", "known_error": "On magnetic metals in our tests, it missed measured formation enthalpies by 0.08 eV per atom and volumes by 2% on average. Its competing phases and elements may have used any of our builds. Put on one zero, their energies agreed within 0.13 meV per atom in nine of ten, but about one magnetic run in fifty ended in another state."}, "notes": ["A learned potential took the relaxation's first steps, and DFT finished it. No distortion of lower symmetry was looked for, except any that an order of spins or orbitals brings, so the crystal may be unstable against one.", "The hull is built from a list of measured and predicted phases of these elements, in the same method. Most of those were relaxed by a learned potential and then loosely by DFT, which in a few left the potential's cell as it was.", "In our tests the cohesive energies of 22 transition metals missed by 0.4 eV per atom on average, and a compound carries its elements' errors in proportion.", "The states at the Fermi level are averaged over about 0.1 eV.", "A label such as Co1 counts that element's sites, in the structure's order.", "The formation energy is relative to hcp Y (ferromagnetic in r²SCAN, unlike the real metal; the moments lower that metal by about 40 meV per Y atom), ferromagnetic fcc Co (lower in r²SCAN than its usual form) and ferromagnetic fcc Ni.", "Our list of phases has no other structure of this formula, so none was compared.", "r²SCAN puts the magnetic metals Cr, Fe and Co too low in energy beside many of their compounds, so one that has been made can seem unstable, most of all where that element is among its competing phases. In our tests, the formation energies of CoSb, Co₂P, Zr₂Co, HfCo₂, FeGe, FeSi and Cr₃Si lay about 0.1 to 0.2 eV per atom above measured ones, but those of Pt's alloys with Cr or Fe (CrPt₃, FePt, FePt₃ and Fe₃Pt) lay about as far below.", "r²SCAN can give a metal moments that are too large, or that the real one lacks, and can choose the wrong order."], "structure": {"cell": {"a": 8.249, "c": 11.982}, "sites": [["Y", "6c", 0, 0, 0.3463], ["Co", "6c", 0, 0, 0.098], ["Co", "9d", 0.5, 0, 0.5], ["Ni", "18f", 0.2927, 0, 0], ["Ni", "18h", 0.164, 0.836, 0.18]], "relaxed_in": "r²SCAN", "before_relaxation": {"source": "a calculated one from the Alexandria database", "space_group": "R-3m", "cell": {"a": 8.297, "c": 12.1}, "sites": [["Y", "6c", 0, 0, 0.3437], ["Co", "6c", 0, 0, 0.0945], ["Co", "9d", 0.5, 0, 0.5], ["Ni", "18f", 0.2954, 0, 0], ["Ni", "18h", 0.1636, 0.8364, 0.1793]]}}, "values": {"formation_energy_eV_per_atom": -0.155, "energy_above_hull_meV_per_atom": 37, "cohesive_energy_eV_per_atom": 4.77, "band_gap_eV": 0.0, "states_at_fermi_level_per_eV_per_atom": 0.85, "unenhanced_sommerfeld_coefficient_mJ_per_K2_per_mol_of_atoms": 2.01, "density_g_per_cm3": 8.3, "volume_Å3_per_atom": 12.39, "magnetic_order": "ferromagnetic", "kind_of_order_is_decided_in_this_method": true, "net_moment_μB_per_formula_unit": 15.27, "dimensions_of_bonding": 3, "is_polar": false, "nearest_neighbours_Å": {"Co–Co": 2.35, "Co–Ni": 2.35, "Y–Ni": 2.94}, "neighbours": {"Y": "15 Ni at 2.94 to 3.14 Å, 4 Co (1 at 2.97 and 3 at 3.21 Å) and 1 Y at 3.68 Å", "Co1": "4 Co (1 at 2.35 and 3 at 2.52 Å), 9 Ni (3 at 2.54 and 6 at 2.68 Å) and 1 Y at 2.97 Å", "Co2": "8 Ni (4 at 2.35 and 4 at 2.37 Å), 2 Co at 2.52 Å and 2 Y at 3.21 Å [icosahedron]", "Ni1": "4 Co (2 at 2.35 and 2 at 2.68 Å), 6 Ni (2 at 2.41, 2 at 2.48 and 2 at 2.51 Å) and 2 Y at 2.94 Å [distorted icosahedron]", "Ni2": "3 Co (2 at 2.37 and 1 at 2.54 Å), 6 Ni (2 at 2.44, 2 at 2.48 and 2 at 2.51 Å) and 3 Y (1 at 2.95, 1 at 3.08 and 1 at 3.14 Å) [distorted icosahedron]"}, "lowest_mixture_of_other_formulas": [{"formula": "YNi5", "space_group": "P6/mmm", "share_of_atoms": 0.632, "formation_energy_eV_per_atom": -0.292, "structure_is_from": "the Materials Project"}, {"formula": "Co3Ni", "space_group": "P6_3/mmc", "share_of_atoms": 0.316, "formation_energy_eV_per_atom": -0.021, "structure_is_from": "the Materials Project"}, {"formula": "CoNi", "space_group": "Pmma", "share_of_atoms": 0.053, "formation_energy_eV_per_atom": -0.024, "structure_is_from": "our own calculations"}], "energy_above_that_mixture_meV_per_atom": 37}, "run_times": {"relaxation_and_ground_state": ["The learned potential PET-OMat, first guess at the structure, which DFT may not use (19 atoms): 6 s on 4 vCPUs (AMD EPYC).", "r²SCAN single point, 2 runs (19 atoms): 27 s (50 k-points, spin-polarised) and 31 s (200 k-points, light settings) on 4 vCPUs (Intel Xeon).", "r²SCAN single point, 14 runs (spin-polarised): from 12 s (19 atoms, 200 k-points, light settings) to 4.2 min (38 atoms, 128 k-points, light settings) on 16 vCPUs, summing to 17 min.", "r²SCAN relaxation, 3 runs (spin-polarised): from 44 s (19 atoms, 175 k-points, 6 steps) to 2.1 min (38 atoms, 108 k-points, 5 steps) on 16 vCPUs (Intel Xeon), summing to 4.3 min.", "r²SCAN single point with band energies (19 atoms, 500 k-points, bands at 110 k-points, spin-polarised): 47 s on 16 vCPUs (Intel Xeon).", "Together these used 5.8 vCPU-hours."]}}